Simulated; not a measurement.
{"formula": "MgNiAs", "space_group": "Pnma", "property": "relaxed structure and formation energy", "method": {"name": "r²SCAN", "program": "dft", "known_error": "On compounds other than oxides and halides in our tests, it missed measured formation enthalpies by 0.06 eV per atom and volumes by 1.6% on average. Its competing phases and elements may have used any of our builds. Put on one zero, their energies agreed within 0.13 meV per atom in nine of ten, but about one magnetic run in fifty ended in another state."}, "notes": ["A learned potential took the relaxation's first steps, and DFT finished it. No distortion of lower symmetry was looked for, except any that an order of spins or orbitals brings, so the crystal may be unstable against one.", "The hull is built from a list of measured and predicted phases of these elements, in the same method. Most of those were relaxed by a learned potential and then loosely by DFT, which in a few left the potential's cell as it was.", "In our tests the cohesive energies of 22 transition metals missed by 0.4 eV per atom on average, and a compound carries its elements' errors in proportion.", "The states at the Fermi level are averaged over about 0.1 eV.", "The formation energy is relative to hcp Mg, ferromagnetic fcc Ni and black As (not its usual form)."], "structure": {"cell": {"a": 6.459, "b": 3.987, "c": 6.967}, "sites": [["Mg", "4c", 0.006, 0.25, 0.1909], ["Ni", "4c", 0.1537, 0.25, 0.5652], ["As", "4c", 0.281, 0.25, 0.8896]], "relaxed_in": "r²SCAN", "before_relaxation": {"source": "a calculated one from the Alexandria database", "space_group": "Pnma", "cell": {"a": 6.488, "b": 4.042, "c": 7.047}, "sites": [["Mg", "4c", 0.006, 0.25, 0.1903], ["Ni", "4c", 0.1566, 0.25, 0.564], ["As", "4c", 0.2821, 0.25, 0.8889]]}}, "values": {"formation_energy_eV_per_atom": -0.499, "energy_above_hull_meV_per_atom": 27, "cohesive_energy_eV_per_atom": 3.58, "band_gap_eV": 0.0, "states_at_fermi_level_per_eV_per_atom": 0.46, "unenhanced_sommerfeld_coefficient_mJ_per_K2_per_mol_of_atoms": 1.08, "density_g_per_cm3": 5.85, "volume_Å3_per_atom": 14.95, "magnetic_order": "none", "dimensions_of_bonding": 3, "is_polar": false, "nearest_neighbours_Å": {"Ni–As": 2.38, "Mg–As": 2.75}, "neighbours": {"Mg": "5 As (1 at 2.75, 2 at 2.78 and 2 at 2.79 Å) and 4 Ni (1 at 2.78, 2 at 2.82 and 1 at 2.89 Å) [1 more As at 3.26 Å]", "Ni": "4 As (2 at 2.38, 1 at 2.41 and 1 at 2.43 Å) and 4 Mg (1 at 2.78, 2 at 2.82 and 1 at 2.89 Å) [NiAs₄ tetrahedron, angles 103 to 115°]", "As": "4 Ni (2 at 2.38, 1 at 2.41 and 1 at 2.43 Å) and 5 Mg (1 at 2.75, 2 at 2.78 and 2 at 2.79 Å)"}, "shortest_distances_of_other_pairs_Å": {"Ni–Ni": 2.96, "Mg–Mg": 3.32}, "lowest_mixture_of_other_formulas": [{"formula": "Mg3As2", "space_group": "Ia-3", "share_of_atoms": 0.556, "formation_energy_eV_per_atom": -0.794, "structure_is_from": "the Materials Project"}, {"formula": "Ni12As5", "space_group": "I4/m", "share_of_atoms": 0.378, "formation_energy_eV_per_atom": -0.224, "structure_is_by_analogy": true}, {"formula": "Ni", "share_of_atoms": 0.067}], "energy_above_that_mixture_meV_per_atom": 27}, "notes_on_the_results": {"notes": ["Through its 5 As, Mg shares edges with 6 Mg and 6 Ni, and corners with 8 Mg (Mg–As–Mg 134 to 138°) and 8 Ni. Through its 4 As, Ni shares edges with 6 Mg and 2 Ni, and corners with 8 Mg and 8 Ni (Ni–As–Ni 114 to 123°).", "Another structure of this formula, one from OQMD in space group P4/nmm, lies 16 meV per atom below the crystal. That structure has a formation energy of −0.515 eV per atom and 15.4 Å³ per atom, and is listed with 6 atoms in its primitive cell. On its own mesh of k-points, that structure's gap is zero in r²SCAN.", "No lower state came from starting with parallel or opposed spins."]}, "run_times": {"relaxation_and_ground_state": ["The learned potential PET-OMat, first guess at the structure, which DFT may not use (12 atoms): 19 s on 4 vCPUs (AMD EPYC).", "r²SCAN single point, 8 runs (12 atoms): from 22 s (200 k-points, light settings) to 73 s (200 k-points, spin-polarised, light settings) on 4 vCPUs (Intel Xeon), summing to 5.8 min.", "r²SCAN single point, 4 runs: from 12 s (12 atoms, 200 k-points, spin-polarised, light settings) to 29 s (24 atoms, 96 k-points, spin-polarised, light settings) on 16 vCPUs (Intel Xeon), summing to 83 s.", "r²SCAN relaxation (12 atoms, 224 k-points, 6 steps): 19 s on 16 vCPUs (Intel Xeon).", "r²SCAN single point with band energies (12 atoms, 224 k-points, bands at 224 k-points): 20 s on 16 vCPUs (Intel Xeon).", "Together these used 57 vCPU-minutes."]}}